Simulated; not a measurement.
{"formula": "Yb4Mg3H14", "space_group": "P-62m", "property": "surface energy and band edges", "of": {"face": "(0 0 0 1)", "terminations": ["half a plane of Yb, with 3 H at 0.12 Å beneath it as cut", "half a plane of Yb, with Mg3H5 at 1.79 Å beneath it as cut"]}, "method": {"name": "r²SCAN on a slab", "program": "dft"}, "notes": ["The cut leaves half of one plane on each side, and a face that ends in a whole plane can have very different values.", "The cut breaks 13.9 Yb–H (2.25 to 2.34 Å) and 9.3 Mg–H (1.93 Å) bonds per nm², for the two new faces together.", "The slab's two sides differ, so its energy and stress are their means, and any pair of numbers is in the order of the terminations.", "The slab is bare and stoichiometric. A learned potential (PET-OMat) chose its cut.", "The values leave out spin–orbit coupling.", "The remaining notes are on the crystal's structure and ground state.", "r²SCAN binds trivalent Yb too weakly, by about 0.6 eV for each Yb atom beyond its usual error, and divalent YbCl₂ by 0.4, in our tests against measurement.", "r²SCAN puts ytterbium's filled 4f states too high, so the real gap may be much wider than r²SCAN's.", "With spin–orbit coupling a gap in r²SCAN is usually too narrow, so it needn't be nearer the real one than the gap without."], "caution": "Some of these results are doubtful; see the notes after them.", "structure": {"cell": {"a": 6.115, "c": 6.712}, "sites": [["Yb", "2c", "1/3", "2/3", 0], ["Yb", "2e", 0, 0, 0.2339], ["Mg", "3g", 0.4383, 0, 0.5], ["H", "2d", "1/3", "2/3", 0.5], ["H", "3f", 0.7367, 0, 0], ["H", "3g", 0.7739, 0, 0.5], ["H", "6i", 0.382, 0, 0.2163]], "relaxed_in": "r²SCAN", "starting_structure": "a calculated one from the Materials Project", "slab": {"atoms": 126, "thickness_A": 20.1, "surface_cell": {"a": 6.11, "b": 10.59, "gamma": 90.0}}}, "values": {"mean_surface_energy_J_per_m2": null, "ionisation_energy_eV": null, "electron_affinity_eV": null}, "ground_state": {"method": "r²SCAN", "program": "dft", "energy_above_hull_meV_per_atom": 14, "magnetic_order": "none"}, "notes_on_the_results": {"notes": ["As cut, the slab has an electric field inside, from a polar cut or from charge that passes between its sides, and it wasn't relaxed. Another termination of this face needn't have one. Such a field tilts a slab's levels, and makes its energy depend on its thickness. So its figures are unreliable, and none is given as a value."], "on_the_method": {"known_error": "None applies, since it gives no value."}}, "run_times": {"this_property": ["The learned potential PET-OMat, first guess at the structure, which DFT may not use (21 atoms): 7 s on 4 vCPUs (Intel Xeon).", "The learned potential PET-OMat, screening and relaxations of candidate slabs, 4 runs (at most 128 atoms): from 2.7 min (1 face) to 20 min (12 faces) on 16 vCPUs, summing to 37 min.", "r²SCAN single point, 35 runs: from 12 s (21 atoms, 810 k-points) to 12 min (210 atoms, 30 k-points, cell with vacuum) on 16 vCPUs (AMD EPYC), summing to 1.8 h.", "r²SCAN single point, 4 runs (21 atoms): from 16 s (150 k-points) to 58 s (180 k-points) on 4 vCPUs (AMD EPYC), summing to 2.5 min.", "r²SCAN relaxation in a fixed cell, 14 runs (cell with vacuum): from 52 s (63 atoms, 24 k-points, 2 steps) to 9.6 min (168 atoms, 18 k-points, 9 steps) on 16 vCPUs (AMD EPYC), summing to 55 min.", "r²SCAN single point with band energies, 3 runs (bands at 17 k-points, cell with vacuum): from 5.4 min (126 atoms, 45 k-points) to 11 min (168 atoms, 36 k-points) on 16 vCPUs (AMD EPYC), summing to 26 min.", "r²SCAN single point with band energies, 2 runs (21 atoms, bands at 1 k-point): 9 s (100 k-points) and 13 s (5×5×5 k-mesh) on 4 vCPUs (AMD EPYC).", "HSE06 single point with band energies (21 atoms, 100 k-points, bands at 5 k-points): 2.2 min on 16 vCPUs (AMD EPYC).", "HSE06 single point, with its SCF unconverged, 4 runs (105 atoms, 8 k-points, cell with vacuum): 33 to 45 min each on 32 vCPUs (AMD EPYC), summing to 2.6 h.", "Together these used 144 vCPU-hours.", "These runs were for 8 cuts of its faces together."]}}